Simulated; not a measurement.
{"formula": "Sr2CaTeO6", "space_group": "Fm-3m", "property": "orbital make-up of the electronic states", "method": {"name": "r²SCAN, with Löwdin's projections of the states", "program": "our DFT code", "known_error": "In our tests on 61 crystals, our DFT code and VASP agreed within 0.05 eV on a centre and 1 point on a share nine times in ten, but another choice of orbitals often changes a share by 10 to 60% of itself, and typically moves a centre by 0.1 eV, or by 0.3 for an early metal's d and 0.7 for a metal's p."}, "notes": ["Our DFT code projects the states on free atoms' orbitals, made orthogonal by Löwdin's method, and our own script averages over energy, so counts and shares are approximate.", "A shell's centre is the mean energy of the middle 80% of its filled states, over all its element's atoms, and its marks are the means around their 10% and 90% points. Its count includes its share of the bonds, so a formally empty shell has one too.", "What a shell has below the lowest energy that is counted, as in the 2s bands of N, O and F, is left out, so its count can be short.", "Energies are from the valence-band top, and states are counted down to −12 eV, or −17 for Te 5s. A shell may have gaps between its marks, so its centre is a mean and needn't be a level. Weight in a distant band can pull a mark far out, and the centre too.", "The shares of the highest filled and the lowest empty state are means over any states that are degenerate with them. Those within 0.3 eV can differ, since a flatter band nearby can outweigh that state.", "The empty d shells of Sr and Ca are projected on for the shares, and not for the counts.", "The d shells of Sr and Ca are wide enough to take in part of the neighbours' states, so their weight in the filled states can be too high.", "These states are calculated without spin–orbit coupling, which would split Te 5p.", "The remaining notes are on the crystal's structure and ground state.", "The gap in r²SCAN is typically 20 to 30% too narrow, by our tests."], "caution": "Some of these results are doubtful; see the notes after them.", "values": {"filled_shells": {"Te 5s": {"electrons_per_atom": 0.6, "centre_eV": -8.65, "lower_mark_eV": -8.9, "upper_mark_eV": -8.5}, "Te 5p": {"electrons_per_atom": 1.2, "centre_eV": -4.85, "lower_mark_eV": -5.2, "upper_mark_eV": -4.5}, "O 2p": {"electrons_per_atom": 5.2, "centre_eV": -1.98, "lower_mark_eV": -4.7, "upper_mark_eV": -0.5}}, "shares_within_0.3_eV_of_the_valence_band_top_percent": {"O 2p": 98, "Sr 4d": 1, "the rest": 1}, "shares_within_0.3_eV_of_the_conduction_band_bottom_percent": {"O 2p": 26, "Te 5s": 19, "the rest": 56}, "shares_of_the_highest_filled_state_percent": {"O 2p": 99, "the rest": 1}, "shares_of_the_lowest_empty_state_percent": {"O 2p": 22, "Te 5s": 17, "the rest": 61}}, "structure": {"cell": {"a": 8.251}, "sites": [["Sr", "8c", 0.25, 0.25, 0.25], ["Ca", "4a", 0, 0, 0], ["Te", "4b", 0.5, 0.5, 0.5], ["O", "24e", 0.2684, 0, 0]], "relaxed_in": "r²SCAN", "starting_structure": "a calculated one from the Open Quantum Materials Database"}, "ground_state": {"method": "r²SCAN", "program": "our DFT code", "energy_above_hull_meV_per_atom": 45, "magnetic_order": "none"}, "notes_on_the_results": {"notes": ["The rest of the states lies in shells that aren't named, such as most elements' outer s, or in no orbital, as between the atoms. At the conduction-band bottom it is so large that the named shells are a poor description. Most metals' empty p shells aren't projected on, so their neighbours' counts and shares take in part of that weight.", "The remaining notes are on the crystal's structure and ground state.", "The crystal lies 45 meV per atom above another structure of this formula, a measured one (COD 1536761) in space group P2_1/c."]}, "run_times": {"this_property": ["Our DFT code, r²SCAN single point with density of states, 2 runs (10 atoms, 6×6×6 k-mesh, 12×12×12 k-mesh for the density of states): 6 to 8 s each on 16 vCPUs (AMD EPYC).", "Of these, the runs added for the analysis of the shells (methods run: r²SCAN) used 96 vCPU-seconds.", "Of these, the runs added for the analysis of the band edges (methods run: r²SCAN) used 2.1 vCPU-minutes.", "A calculation may also rest on runs that weren't added for it."]}}